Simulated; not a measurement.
{"formula": "Rb2SbBr6", "space_group": "Fm-3m", "property": "surface energy and work function", "of": {"face": "(1 1 1)", "termination": "RbBr3, with Sb at 1.54 Å beneath it as cut"}, "method": {"name": "r²SCAN+rVV10 on a slab", "program": "dft", "known_error": "In our r²SCAN tests, work functions were 0.2 eV too low on average and up to 0.7 (37 faces of 16 crystals), and five elements' mean surface energies within 21% of measurement; compounds' are untested."}, "notes": ["The surface stress is rough: in our test on one face of a metal, it went from 0.8 to 1.9 N/m with the mesh and the thickness.", "The cut breaks 12.3 Rb–Br (3.75 Å) bonds per nm², for the two new faces together.", "The slab is bare and stoichiometric. A learned potential (PET-OMat) chose its cut and starting positions, from which r²SCAN+rVV10 relaxed it. A reconstruction may have been missed, and no other thickness was tried.", "The values leave out spin–orbit coupling."], "caution": "Some of these results are doubtful; see the notes after them.", "structure": {"cell": {"a": 10.608}, "sites": [["Rb", "8c", 0.25, 0.25, 0.25], ["Sb", "4a", 0, 0, 0], ["Br", "24e", 0.2525, 0, 0]], "relaxed_in": "r²SCAN+rVV10", "starting_structure": "a measured one from the Crystallography Open Database", "slab": {"atoms": 27, "thickness_A": 18.4, "surface_cell": {"a": 7.5, "b": 7.5, "gamma": 120.0}}}, "values": {"surface_energy_J_per_m2": 0.15, "work_function_eV": 5.44, "tensile_surface_stress_averaged_over_directions_N_per_m": 0.1, "outer_atoms_move_out_from_slab_middle_A": {"Br": 0.0, "Rb": -0.29}}, "ground_state": {"method": "r²SCAN+rVV10", "program": "dft", "energy_above_hull_meV_per_atom": 0, "magnetic_order": "none"}, "notes_on_the_results": {"notes": ["The atoms of so soft a crystal can stay where the learned potential left them, with forces under the limit, so the outer atoms' moves are unsure.", "The remaining notes are on the crystal's structure and ground state.", "The crystal's relaxation began in space group I4_1/amd with 36 atoms in the primitive cell, and ended within 0.03 Å of the higher symmetry of space group Fm-3m.", "By the formula's charges, its Sb has a partly filled s shell, so in the real crystal those ions may split into two valences and open a gap. In our tests BaBiO₃, SrBiO₃ and BiO₂ were metals with one Bi site, but had gaps in lower forms with two."]}, "run_times": {"this_property": ["The learned potential PET-OMat, first guess at the structure, which DFT may not use (9 atoms): 8 s on 4 vCPUs (AMD EPYC).", "The learned potential PET-OMat, screening and relaxations of candidate slabs, 3 runs (at most 112 atoms): from 62 s (1 face) to 2.1 min (7 faces) on 16 vCPUs, summing to 4.3 min.", "r²SCAN+rVV10 relaxation in a fixed cell, 3 runs (cell with vacuum): from 31 s (27 atoms, 25 k-points, 4 steps) to 2.4 min (45 atoms, 15 k-points, 5 steps) on 16 vCPUs (Intel Xeon), summing to 4.0 min.", "r²SCAN+rVV10 single point, 5 runs: from 26 s (9 atoms, 864 k-points) to 87 s (45 atoms, 32 k-points, cell with vacuum) on 16 vCPUs, summing to 4.7 min.", "r²SCAN+rVV10 single point (9 atoms, 704 k-points): 50 s on 4 vCPUs (Intel Xeon).", "Together these used 3.5 vCPU-hours.", "These runs were for 3 cuts of its faces together."]}}